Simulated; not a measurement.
{"formula": "BaHgS2", "space_group": "Pmc2_1", "property": "relaxed structure and formation energy", "method": {"name": "r²SCAN+rVV10", "program": "dft", "known_error": "On compounds with a large volume per atom in our tests, it missed measured formation enthalpies by 0.06 eV per atom and volumes by 1.7% on average. Its competing phases and elements may have used any of our builds. Put on one zero, their energies agreed within 0.13 meV per atom in nine of ten, but about one magnetic run in fifty ended in another state."}, "notes": ["A learned potential took the relaxation's first steps, and DFT finished it. No distortion of lower symmetry was looked for, except any that an order of spins or orbitals brings, so the crystal may be unstable against one.", "The values with spin–orbit coupling rest on a further run, with no atom moved. All the others leave it out.", "The hull is built from a list of measured and predicted phases of these elements, in the same method. Most of those were relaxed by a learned potential and then loosely by DFT, which in a few left the potential's cell as it was.", "A label such as Ba1 counts that element's sites, in the structure's order.", "Our list of phases has no other structure of this formula, so none was compared.", "The gap in r²SCAN+rVV10 is typically 20 to 30% too narrow, by our tests."], "structure": {"cell": {"a": 4.218, "b": 14.363, "c": 7.337}, "sites": [["Ba", "2a", 0, 0.1015, 0], ["Ba", "2a", 0, 0.3911, 0.3221], ["Hg", "2b", 0.5, 0.142, 0.5035], ["Hg", "2b", 0.5, 0.3523, 0.8395], ["S", "2a", 0, 0.2234, 0.6155], ["S", "2b", 0.5, 0.0159, 0.2745], ["S", "2b", 0.5, 0.262, 0.1067], ["S", "2b", 0.5, 0.4688, 0.6142]], "relaxed_in": "r²SCAN+rVV10", "before_relaxation": {"source": "a measured one from the Crystallography Open Database", "space_group": "Pmc2_1", "cell": {"a": 4.217, "b": 14.409, "c": 7.335}, "sites": [["Ba", "2a", 0, 0.102, 0], ["Ba", "2a", 0, 0.391, 0.3233], ["Hg", "2b", 0.5, 0.1409, 0.5019], ["Hg", "2b", 0.5, 0.351, 0.8359], ["S", "2a", 0, 0.222, 0.6129], ["S", "2b", 0.5, 0.0164, 0.2757], ["S", "2b", 0.5, 0.2628, 0.1047], ["S", "2b", 0.5, 0.4682, 0.6138]]}}, "values": {"formation_energy_eV_per_atom": -1.403, "energy_above_hull_meV_per_atom": 0, "cohesive_energy_eV_per_atom": 3.68, "band_gap_eV": 1.44, "gap_is_direct": false, "least_direct_gap_eV": 1.49, "density_g_per_cm3": 6.01, "volume_Å3_per_atom": 27.78, "magnetic_order": "none", "formation_energy_with_spin_orbit_eV_per_atom": -1.41, "band_gap_with_spin_orbit_eV": 1.43, "least_direct_gap_with_spin_orbit_eV": 1.47, "dimensions_of_bonding": 3, "is_polar": true, "nearest_neighbours_Å": {"Hg–S": 2.35, "Ba–S": 3.16}, "neighbours": {"Ba1": "7 S at 3.16 to 3.32 Å", "Ba2": "7 S at 3.21 to 3.29 Å", "Hg1": "4 S (1 at 2.47, 2 at 2.55 and 1 at 3.02 Å) [HgS₄, with angles of 84, 98, 112 and 124°; 1 more S at 3.38 Å]", "Hg2": "5 S (2 at 2.35, 2 at 3.25 and 1 at 3.27 Å, the nearest two 168° apart)", "S1": "4 Hg (2 at 2.55 and 2 at 3.25 Å, the nearest two 112° apart) and 2 Ba at 3.23 and 3.32 Å", "S2 and S4": "2 Hg (1 at 2.35 to 2.47 and 1 at 3.02 to 3.27 Å) and 4 Ba at 3.16 to 3.29 Å", "S3": "1 Hg at 2.35 Å and 4 Ba at 3.22 Å"}, "shortest_distances_of_other_pairs_Å": {"Hg–Hg": 3.9}, "lowest_mixture_of_other_formulas": [{"formula": "Ba2HgS3", "space_group": "Pnma", "share_of_atoms": 0.75, "formation_energy_eV_per_atom": -1.758, "structure_is_from": "the Materials Project"}, {"formula": "HgS", "space_group": "P3_221", "share_of_atoms": 0.25, "formation_energy_eV_per_atom": -0.242, "structure_is_from": "the Materials Project"}], "energy_above_that_mixture_meV_per_atom": -24}, "measured": ["Measured at an unlisted temperature: a = 4.217 Å, b = 14.409 Å and c = 7.335 Å (Wu et al., Inorganic Chemistry, 2015; COD 4342638). The relaxed volume is 0.3% smaller. In the measured cell, the relaxed fractional coordinates put every atom within 0.03 Å of its measured place.", "Measured: density 5.92 g/cm³ (measured density).", "Measured: volume 27.86 Å³/atom (296 K, diffraction)."], "notes_on_the_results": {"notes": ["Through its 7 S, each Ba shares faces with 2 Ba, edges with 3 Ba and 6 Hg, and corners with 7 Ba and 2 Hg. Through its 4 S, Hg1 shares edges with 4 Ba and 1 Hg, and corners with 4 Ba and 6 Hg (Hg–S–Hg 112 to 178°). Through its 5 S, Hg2 shares edges with 8 Ba and 1 Hg, and corners with 6 Hg (Hg–S–Hg 81 to 173°).", "The formation energy is relative to bcc Ba, solid Hg and orthorhombic S₈.", "The relaxed crystal is itself among the listed phases, one from the Materials Project, and the Materials Project or the COD lists a sample in its space group.", "No moments survive from a start with parallel spins.", "The band gap is indirect, from a point near k = (0.05, 0, 0) to the zone-boundary point k = (0, 0.5, 0). At their nearest, the two edges' k-points lie 0.23 Å⁻¹ apart. The least direct gap lies at the zone-boundary point k = (0, 0.5, 0). Here k is in the reciprocal axes of the conventional cell."]}, "run_times": {"relaxation_and_ground_state": ["r²SCAN+rVV10 single point, 3 runs (16 atoms): from 11 s (12 k-points) to 66 s (84 k-points) on 4 vCPUs, summing to 1.7 min.", "r²SCAN+rVV10 relaxation (16 atoms, 24 k-points, 6 steps): 9 s on 16 vCPUs (AMD EPYC).", "r²SCAN+rVV10 single point with band energies (16 atoms, 24 k-points, bands at 44 k-points): 13 s on 16 vCPUs (AMD EPYC).", "r²SCAN+rVV10 single point with band energies, 2 runs (16 atoms, 24 k-points): 18 s (bands at 8 k-points) and 18 s (bands at 7 k-points) on 4 vCPUs (AMD EPYC).", "r²SCAN+rVV10+SOC single point with band energies (16 atoms, 12 k-points, bands at 11 k-points): 16 s on 16 vCPUs (AMD EPYC).", "Together these used 19 vCPU-minutes."]}}